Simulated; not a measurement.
{"what": "The passage of one Pd atom through monolayer h-BN with no defect, at 6% biaxial tension.", "series": ["Metals through monolayer h-BN with no defect, at 6% biaxial tension (the metal changes)", "Pd through monolayer h-BN with no defect, under biaxial tension (the strain changes)"], "method": "Plane-wave PAW DFT in our DFT code, with a smooth cutoff about 510 eV, Gaussian smearing of 0.01 eV, a dipole correction and a search for lower electronic states at each minimum and top. Structures, and every value that names no other method, are from r²SCAN+rVV10 on Γ alone, at its own lattice constant. The values of HSE06+rVV10, rev-vdW-DF2, RPBE are single points at those structures, and not their own minima or saddles. HSE06's rVV10 has our DFT code's own fitted damping. RPBE has no dispersion. The periodic cell is neutral, with one guest, and the sheet free-standing, with no substrate, metal film or field. Energies are static, with no zero-point or thermal terms, and with collinear spin and no spin–orbit coupling.", "search": "The learned potential PET-MAD-S 1.6 proposed the structures: it dropped the atom on up to ten spots of each face (or of one, where they're alike) and put it at 16 random places in the sheet, all within 2.3 Å of the cell's middle, and relaxed 6 ways through, of which 1 had its minima relaxed in DFT. The minima and tops given here were then relaxed in r²SCAN+rVV10, with every atom free and the cell fixed, the tops by a climbing elastic band. The atom was also dropped on any of the usual sites that those lacked in r²SCAN+rVV10 itself. The path is the lowest over all those hops, which may be joined through copies by symmetry. Hops that looked far lower than the highest weren't climbed. No path was tried on which the atom stays behind in place of one of the sheet's, so a lower route may exist.", "lab_check": "The barriers are unchecked, as we found no measured one for a metal's passage through a known opening. Against related measurements, mostly on supported sheets or bulk crystals, r²SCAN+rVV10 missed two of our marks. Taking a top under the free atom's energy plus 0.3 eV as passable, it gave 4 of 5 reported outcomes (3 of them inferred with DFT's help), but not the only one that was blocked, Au at bilayer silica. For K on graphene it gave a binding 46% (0.46 eV) stronger, and a height just over 7% lower, than those on graphite, against marks of 25% and 7%. It met our marks on 6 bond lengths in graphene's holes (1.2% off on average; 4 are EXAFS fits of N-doped carbon powders) and on adatoms' sites and magnetism (5 of 6 right, but not Co's site).", "known_errors": "The search can miss a lower path or minimum. A second one, with other random starts and twice the effort, moved 5 of 58 random cases' barriers by over 0.1 eV: one down by 0.4 eV (53%), and four up by 8 to 14%. Another learned potential led DFT to a barrier over 0.1 eV lower in 2 of 27 (by 4 to 5%), and to such a deeper minimum in 1 of 28 (by 7% of its binding). Cells about twice as large moved 10 barriers by 0.05 eV on average (1.5% of their mean, but 45% of the smallest), and their binding energies by up to 7%, though the cases that depend most on the k-mesh weren't among them. In 4 cases VASP, on the same structures, differed by up to 0.02 eV in the barrier (at most 8%) and up to 0.13 eV in the binding energy (29% of that one).", "definitions": "A minimum counts if the guest has pulled none of the sheet's atoms from its place, or else only where no other was found. A landing is the lowest such one that an atom dropped from that side relaxed into, which can lie within the sheet, or at which the proposed paths stopped at over 0.5 Å from the middle on that side, if the way from there has the same top. A barrier is the path's top over that landing, so it leaves out the energy to get away again afterwards. The binding energy is the free atom's and the empty sheet's, less that of the deepest minimum that counts, which needn't lie on the path. A height is over the sheet's middle plane, as that lies about the atom. The solid metal is fcc Pd.", "empty_sheet": {"cell": "B36N36", "unstrained_lattice_constant_A": 2.499, "faces_are_alike": true, "widest_straight_channel_radius_to_the_nuclei_A": 1.53, "buckling_A": 0.0, "cell_moment_muB": {"r²SCAN+rVV10": 0.0, "HSE06+rVV10": 0.0, "rev-vdW-DF2": 0.0, "RPBE": 0.0}, "highest_filled_and_lowest_empty_level_from_the_upper_vacuum_eV": {"r²SCAN+rVV10": [-6.24, -1.36], "HSE06+rVV10": [-6.78, -1.17]}}, "free_atom_moment_muB": {"r²SCAN+rVV10": 0.0, "HSE06+rVV10": 0.0, "rev-vdW-DF2": 0.0, "RPBE": 0.0}, "energies": {"barrier_from_above_eV": {"r²SCAN+rVV10": 3.96, "HSE06+rVV10": 4.02, "rev-vdW-DF2": 4.28, "RPBE": 4.88}, "binding_energy_eV": {"r²SCAN+rVV10": 1.62, "HSE06+rVV10": 1.28, "rev-vdW-DF2": 1.42, "RPBE": 0.79}, "top_over_the_free_atom_eV": {"r²SCAN+rVV10": 2.34, "HSE06+rVV10": 2.75, "rev-vdW-DF2": 2.86, "RPBE": 4.09}, "deepest_minimum_over_the_solid_metal_eV": {"r²SCAN+rVV10": 2.82}, "top_over_the_solid_metal_eV": {"r²SCAN+rVV10": 6.78}}, "agreement": {"barrier_from_above": "The 4 functionals span 0.92 eV (23% of r²SCAN+rVV10's value), and agree on the sign.", "binding_energy": "The 4 functionals span 0.83 eV (51% of r²SCAN+rVV10's value), and agree on the sign.", "top_over_the_free_atom": "The 4 functionals span 1.75 eV (75% of r²SCAN+rVV10's value), and agree on the sign."}, "rates": {"about": "log₁₀ of the passages a second of an atom at the upper landing, by Arrhenius's law with an assumed, and not calculated, attempt frequency of 10¹³ per second. It leaves out getting away on the far side, and the atom's leaving by easier ways.", "at_100_C": {"r²SCAN+rVV10": -40.5, "HSE06+rVV10": -41.3, "rev-vdW-DF2": -44.8, "RPBE": -52.9, "spread_in_decades": 12.4}, "at_400_C": {"r²SCAN+rVV10": -16.6, "HSE06+rVV10": -17.1, "rev-vdW-DF2": -19.0, "RPBE": -23.5, "spread_in_decades": 6.9}}, "landing_from_above": {"height_A": 2.0, "nearest_neighbours_A": {"N": [2.07]}, "guest_hirshfeld_moment_muB": 0.0, "guest_bader_charge_e": 0.08, "largest_move_of_a_sheet_atom_A": 0.08, "cell_moment_muB": {"r²SCAN+rVV10": 0.0, "HSE06+rVV10": 0.0, "rev-vdW-DF2": 0.0, "RPBE": 0.0}, "highest_filled_and_lowest_empty_level_from_the_upper_vacuum_eV": {"r²SCAN+rVV10": [-5.02, -2.53], "HSE06+rVV10": [-5.6, -2.25]}}, "top_of_the_path": {"height_A": -0.02, "nearest_neighbours_A": {"B": [1.98, 2.04, 2.08], "N": [2.05, 2.05, 2.07]}, "guest_hirshfeld_moment_muB": 0.0, "guest_bader_charge_e": 0.08, "sheet_bonds_opened": ["B–N from 1.53 to 2.83 Å", "B–N from 1.53 to 2.63 Å", "B–N from 1.53 to 2.64 Å"], "largest_move_of_a_sheet_atom_A": 0.89, "cell_moment_muB": {"r²SCAN+rVV10": 0.0, "HSE06+rVV10": 0.0, "rev-vdW-DF2": 0.0, "RPBE": 0.0}, "highest_filled_and_lowest_empty_level_from_the_upper_vacuum_eV": {"r²SCAN+rVV10": [-5.81, -2.19], "HSE06+rVV10": [-6.49, -1.82]}, "energy_of_bending_the_sheet_alone_eV": 7.34}, "path": {"about": "From above to below, in r²SCAN+rVV10. Energies count from the landing from above, and the images' include the smearing's entropy.", "steps": [{"minimum_eV": 0.0, "height_A": 2.0, "nearest_neighbours_A": {"N": [2.07]}}, {"hop": "climbed", "top_eV": 3.82, "images_height_A": [2.0, 1.96, 1.85, 1.53, 1.14, 0.87], "images_eV": [0.0, 0.12, 0.56, 3.02, 3.82, 3.77], "images_cell_moment_muB": [0, 0, 0, 0, 0, 0]}, {"minimum_eV": 3.77, "height_A": 0.87, "nearest_neighbours_A": {"B": [1.95, 2.02, 2.36], "N": [2.04, 2.09]}}, {"hop": "climbed", "top_eV": 3.96, "images_height_A": [0.87, 0.29, -0.02, -0.65, -1.56, -2.01, -2.0], "images_eV": [3.77, 3.91, 3.96, 3.85, 2.84, 0.15, 0.0], "images_cell_moment_muB": [0, 0, 0, 0, 0, 0, 0]}, {"minimum_eV": 0.0, "height_A": -2.0, "nearest_neighbours_A": {"N": [2.07]}}]}, "structures": {"about": "Cartesian positions in Å, from r²SCAN+rVV10, of the guest and of 24 of the sheet's atoms about its way.", "cell": [[15.896, 0.0, 0.0], [-7.948, 13.767, 0.0], [0.0, 0.0, 14.0]], "empty": ["B 0.00 1.53 0.00", "N 1.32 0.76 0.00", "B -1.32 3.82 0.00", "N 0.00 3.06 0.00", "B 2.65 -3.06 0.00", "B 1.32 -0.76 0.00", "N 2.65 -1.53 0.00", "B 2.65 1.53 0.00", "N 3.97 0.76 0.00", "B 1.32 3.82 0.00", "N 2.65 3.06 0.00", "B 3.97 -0.76 0.00", "N -3.97 0.76 0.00", "B -2.65 -3.06 0.00", "N -1.32 -3.82 0.00", "B -3.97 -0.76 0.00", "N -2.65 -1.53 0.00", "B -2.65 1.53 0.00", "N -1.32 0.76 0.00", "N -2.65 3.06 0.00", "B 0.00 -3.06 0.00", "N 1.32 -3.82 0.00", "B -1.32 -0.76 0.00", "N 0.00 -1.53 0.00"], "landing_from_above": ["Pd 1.30 0.77 1.99", "B -0.02 1.54 0.04", "N 1.33 0.76 -0.08", "B -1.33 3.83 0.00", "N 0.00 3.07 0.00", "B 2.65 -3.06 0.00", "B 1.32 -0.79 0.03", "N 2.66 -1.54 0.00", "B 2.67 1.54 0.03", "N 3.99 0.76 0.00", "B 1.32 3.83 0.00", "N 2.65 3.07 0.00", "B 3.98 -0.77 0.00", "N -3.98 0.76 0.00", "B -2.65 -3.06 0.00", "N -1.33 -3.83 0.00", "B -3.98 -0.77 0.00", "N -2.65 -1.53 0.00", "B -2.66 1.53 0.00", "N -1.34 0.76 0.00", "N -2.65 3.06 0.00", "B 0.00 -3.06 0.00", "N 1.32 -3.83 0.00", "B -1.33 -0.77 0.00", "N -0.01 -1.54 0.00"], "top_of_the_path": ["Pd 0.05 0.09 -0.03", "B -0.43 1.98 0.34", "N 1.89 0.71 -0.70", "B -1.43 4.01 0.07", "N -0.07 3.32 0.13", "B 2.70 -3.11 -0.07", "B 1.94 -0.60 -0.41", "N 2.89 -1.60 -0.17", "B 2.89 1.59 -0.23", "N 4.18 0.77 -0.05", "B 1.33 3.90 0.01", "N 2.69 3.09 -0.04", "B 4.18 -0.77 -0.08", "N -4.04 0.79 0.08", "B -2.75 -3.23 0.02", "N -1.42 -4.01 0.00", "B -4.05 -0.78 0.06", "N -2.83 -1.69 0.04", "B -2.82 1.70 0.22", "N -1.54 1.25 0.61", "N -2.76 3.23 0.07", "B -0.05 -3.31 -0.02", "N 1.34 -3.90 -0.05", "B -1.48 -1.32 0.03", "N -0.29 -1.93 0.01"]}, "run_times": ["relaxation with r²SCAN+rVV10 in our DFT code (2 atoms): 4 s on 8 vCPUs (AMD EPYC).", "starting structures, relaxed by the learned potential PET-MAD-S 1.6 (72 atoms): 60 s on 4 vCPUs (AMD EPYC).", "r²SCAN+rVV10 relaxations in our DFT code, with searches for lower electronic states, 9 runs (72 to 73 atoms): 38 to 116 s each on 16 vCPUs (AMD EPYC, Intel Xeon).", "a search for resting places and paths, by the learned potential PET-MAD-S 1.6 (73 atoms): 332 s on 8 vCPUs (Intel Xeon).", "r²SCAN+rVV10 climbing elastic band in our DFT code, with a search for lower electronic states at its top, 2 runs (73 atoms): 315 to 773 s each on 16 vCPUs (Intel Xeon).", "single points in our DFT code, with searches for lower electronic states, by r²SCAN+rVV10, rev-vdW-DF2, RPBE, 4 runs (1 to 73 atoms): 72 to 243 s each on 16 vCPUs (AMD EPYC, Intel Xeon).", "HSE06+rVV10 single point in our DFT code, started from r²SCAN+rVV10's, with searches for lower electronic states, 2 runs (73 atoms): 22 to 32 s each on one H100.", "single points in our DFT code, with searches for lower electronic states, by r²SCAN+rVV10 (72 atoms): 48 s on 16 vCPUs (Intel Xeon).", "HSE06+rVV10 single point in our DFT code, started from r²SCAN+rVV10's, with searches for lower electronic states, 2 runs (1 to 72 atoms): 22 to 25 s each on one H200.", "r²SCAN+rVV10 relaxation of the solid metal in our DFT code (1 atoms): 19 s on 8 vCPUs (AMD EPYC)."]}